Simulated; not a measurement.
{"property": "binding energies and charge levels of a defect pair", "host": "zinc-blende CdTe", "formula": "CdTe", "space_group": "F-43m", "defect": "Ga on a site of Cd next to a vacancy of Te", "symbol": "Ga_Cd–v_Te", "method": "The defects' values and the gaps are calculated by DFT, and not measured. The main ones are the hybrid HSE06's, with r²SCAN's beside them where those were obtained. The program is the DFT code, a plane-wave PAW code, at 420 eV, with one mean-value k-point in each supercell. In every functional the cell is held at r²SCAN's lattice, and the host's sites and the distances between them are r²SCAN's. At each charge r²SCAN relaxed many starts in the small cell (sites, bonds made or broken, spins and random moves), and the best of those in the main cell. HSE06 then relaxed the best few at the charges that might be stable, with further starts where a carrier might settle on one atom. Charged cells have Kumagai and Oba's correction (Phys. Rev. B 89, 195205), by our own code, with the static permittivity. Band edges are the perfect crystal's in the same functional, a hybrid's from a coarse mesh plus r²SCAN's change to a fine one, and they aren't shifted to the measured gap. As a check of the size, r²SCAN's lowest structures were relaxed again in the large cell. There is no spin–orbit coupling, dispersion term or vibrational energy. Each run's spin is collinear and fixed. Open shells with no net spin were tried only on dangling bonds in a covalent crystal, or where some moments had turned over by themselves. Holes on separate anions were mostly tried only with parallel spins, so their net spin is undecided.", "known_error": "Against 60 measured levels of pairs, most of them in Si and none a deep one in an oxide, this method's HSE06 missed by 0.09 eV on average and by at most 0.42, so close levels or spins may be in the wrong order, and 14 of the 60 came out metastable or at or beyond a band's edge. Against 18 measured binding energies HSE06 missed by 0.21 eV on average and by at most 0.74, nearly always binding too strongly. Other functionals' values weren't checked against measurements. Levels in wide-gap oxides and nitrides are probably less sure, since they move with the share of exact exchange. The large cell moved about 95% of r²SCAN's levels and bindings by 0.09 eV or less, though it tends to move a layered host's further. Searching 61 defects again, with three times the random moves, found a lower state in HSE06 for 5 of them, by 0.2 to 0.5 eV, and at 7 of 183 stable charges.", "definitions": "The two parts are nearest neighbours of their kinds of site, and an interstitial lies beside its partner or on an atom beside it. A binding energy is the separate parts' energy less the pair's, so it's positive where they attract. At a fixed charge the parts share it in the cheapest way that their counted states allow, which may leave a hole (h⁺) or an electron (e⁻) to the crystal. At a given Fermi level each has its own stable charge, and electrons come and go at that level. A neutral defect is the lowest of its neutral state and its charged ones with their carriers given to the crystal, at the band's edge or self-trapped. Each charge has the lowest sites, shape and spin that were found for it, so a level may join states on unlike sites. Levels are thermodynamic. Stable charges, structures and unlabelled values are HSE06's. A level at or just beyond an edge is of a localised state, and may lie inside the real gap, above all where HSE06's is too narrow. Another functional's values are for the same charges, from its own valence band, and may lie outside its own gap. They're left out where no such state was obtained in it, or its lowest isn't counted. A state isn't counted if a carrier has over 30% of its weight spread on the far half of the atoms, so shallow, hydrogen-like levels are missing, and such a donor or acceptor shows as charged across the gap. Nor is one in which the host breaks down at an extreme charge, by joining its anions with more holes than the parts bring or by further atoms leaving their sites, though most that have a milder charge's shape do count, as do most pairs with v_O at +2. Such states weren't searched in full. A state's energy is its cell's less the perfect cell's, with its electrons exchanged at the valence band's top and no reservoir for its atoms. Its nearest atoms are in Å from its middle. An atom's moment is the spin in its share of the cell, which can be a neighbour's dangling bond's. A small v is a vacancy.", "notes_with_values_in_HSE06_unless_they_name_another_method": [], "band_gap_eV": {"HSE06": 1.51, "r2SCAN": 1.17}, "binding_energies": {"at_fixed_charge": [{"reaction": "Ga_Cd(+1) + v_Te(+2) → Ga_Cd–v_Te(+3)", "binding_eV": {"HSE06": -0.84, "r2SCAN": -0.8, "r2SCAN_in_the_large_cell": -0.81}}, {"reaction": "Ga_Cd(+1) + v_Te(0) → Ga_Cd–v_Te(+1)", "binding_eV": {"HSE06": 0.52, "r2SCAN": 0.38, "r2SCAN_in_the_large_cell": 0.38}}, {"reaction": "Ga_Cd(+1) + v_Te(0) + 2 e⁻ → Ga_Cd–v_Te(-1)", "binding_eV": {"HSE06": 0.72}}], "by_fermi_level_in_HSE06": [{"fermi_level": "the valence band's top", "reaction": "Ga_Cd(+1) + v_Te(+2) → Ga_Cd–v_Te(+3)", "binding_eV": {"HSE06": -0.84}}, {"fermi_level": "mid-gap", "reaction": "Ga_Cd(+1) + v_Te(+2) + 2 e⁻ → Ga_Cd–v_Te(+1)", "binding_eV": {"HSE06": -0.23}}, {"fermi_level": "the conduction band's bottom", "reaction": "Ga_Cd(+1) + v_Te(0) + 2 e⁻ → Ga_Cd–v_Te(-1)", "binding_eV": {"HSE06": 0.72}}], "between_neutral_defects_in_HSE06": {"binding_eV": {"HSE06": 0.52}, "with_their_carriers_in_the_crystal": ["Ga_Cd–v_Te(+1)", "Ga_Cd(+1)"]}}, "stable_charges_in_HSE06": [3, 1, -1], "charge_transition_levels": [{"transition": "(+3/+1)", "above_valence_band_eV": {"HSE06": 0.45, "r2SCAN": 0.19, "r2SCAN_in_the_large_cell": 0.19}, "below_conduction_band_in_HSE06_eV": 1.06}, {"transition": "(+1/-1)", "above_valence_band_eV": {"HSE06": 1.41, "r2SCAN": 1.05, "r2SCAN_in_the_large_cell": 1.06}, "below_conduction_band_in_HSE06_eV": 0.1}], "levels_of_metastable_charges_between": [{"transition": "(+3/+2)", "above_valence_band_eV": {"HSE06": 0.57, "r2SCAN": 0.26}, "below_conduction_band_in_HSE06_eV": 0.95}, {"transition": "(+2/+1)", "above_valence_band_eV": {"HSE06": 0.34, "r2SCAN": 0.12}, "below_conduction_band_in_HSE06_eV": 1.17}, {"transition": "(0/-1)", "above_valence_band_eV": {"HSE06": 1.01, "r2SCAN": 0.75}, "below_conduction_band_in_HSE06_eV": 0.51}], "parts_alone": {"Ga_Cd": {"stable_charges_in_HSE06": [1], "charge_transition_levels": []}, "v_Te": {"stable_charges_in_HSE06": [2, 0], "charge_transition_levels": [{"transition": "(+2/0)", "above_valence_band_eV": {"HSE06": 1.13, "r2SCAN": 0.78, "r2SCAN_in_the_large_cell": 0.78}, "below_conduction_band_in_HSE06_eV": 0.38}], "levels_of_metastable_charges_between": [{"transition": "(+1/0)", "above_valence_band_eV": {"HSE06": 0.62, "r2SCAN": 0.27, "r2SCAN_in_the_large_cell": 0.27}, "below_conduction_band_in_HSE06_eV": 0.89}]}}, "states": [{"method": "HSE06", "charge": 3, "stable_for_fermi_levels_eV": [0.0, 0.45], "net_spin_μB": 0, "structure": "One Ga lies 0.82 Å from a 4-fold site of Cd, with 3 Te at 2.58 Å. A 4-fold site of Te is empty, 3.66 Å from the Ga.", "energy_eV": {"HSE06": 11460.031}, "of_which_Kumagai_Oba_correction_eV": 0.61, "nearest_atoms": ["Ga -1.05 -1.05 -1.06", "Te 0.96 -2.19 -2.19", "Te -2.19 0.96 -2.19", "Te -2.19 -2.19 0.96", "Cd 3.12 3.12 -0.96", "Cd -0.97 3.12 3.12", "Cd 3.12 -0.97 3.12"]}, {"method": "HSE06", "charge": 2, "stable_for_fermi_levels_eV": null, "net_spin_μB": 1, "structure": "One Ga lies on a 4-fold site of Cd, with 3 Te at 2.73 Å. A 4-fold site of Te is empty, 2.86 Å from the Ga. Its largest moments, in μB, are 0.48 on Ga, 0.12 on Te, 0.12 on Te and 0.12 on Te.", "energy_eV": {"HSE06": 11460.596}, "of_which_Kumagai_Oba_correction_eV": 0.22}, {"method": "HSE06", "charge": 1, "stable_for_fermi_levels_eV": [0.45, 1.41], "net_spin_μB": 0, "structure": "One Ga lies 0.73 Å from a 4-fold site of Cd, with 3 Te at 2.97 Å. A 4-fold site of Te is empty, 2.11 Å from the Ga.", "energy_eV": {"HSE06": 11460.939}, "of_which_Kumagai_Oba_correction_eV": 0.017, "nearest_atoms": ["Ga -0.61 -0.61 -0.61", "Te -2.56 0.47 -2.56", "Te 0.47 -2.56 -2.56", "Te -2.57 -2.56 0.48", "Cd 2.61 2.61 -1.42", "Cd -1.42 2.61 2.61", "Cd 2.62 -1.43 2.62"]}, {"method": "HSE06", "charge": 0, "stable_for_fermi_levels_eV": null, "net_spin_μB": 1, "structure": "One Ga lies 0.60 Å from a 4-fold site of Cd, with 3 Te at 2.85 to 2.91 Å and 2 Cd at 3.60 to 3.64 Å. A 4-fold site of Te is empty, 2.26 Å from the Ga. Of the host's other atoms, these have drawn together: Cd–Cd from 4.64 to 3.17 Å. Its largest moments, in μB, are 0.18 on Cd, 0.18 on Cd and 0.14 on Ga.", "energy_eV": {"HSE06": 11462.753}, "of_which_Kumagai_Oba_correction_eV": 0}, {"method": "HSE06", "charge": -1, "stable_for_fermi_levels_eV": [1.41, 1.51], "net_spin_μB": 0, "structure": "One Ga lies 0.61 Å from a 4-fold site of Cd, with 3 Te at 2.97 to 2.98 Å and 2 Cd at 3.67 Å. A 4-fold site of Te is empty, 2.23 Å from the Ga. Of the host's other atoms, these have drawn together: Cd–Cd from 4.64 to 2.81 Å.", "energy_eV": {"HSE06": 11463.758}, "of_which_Kumagai_Oba_correction_eV": 0.162, "nearest_atoms": ["Ga 0.67 -0.63 0.63", "Cd -2.20 1.64 0.33", "Cd -2.19 -0.35 -1.66", "Te 2.57 0.51 2.60", "Te 2.57 -2.60 -0.51", "Te -0.56 -2.56 2.56", "Cd 1.30 2.61 -2.61"], "next_state_found": {"method": "HSE06", "higher_by_eV": {"HSE06": 0.08}, "net_spin_μB": 0, "structure": "One Ga lies 0.51 Å from a 4-fold site of Cd, with 3 Te at 2.94 Å and 2 Cd at 3.77 Å. A 4-fold site of Te is empty, 2.33 Å from the Ga. Of the host's other atoms, these have drawn together: Cd–Cd from 4.64 to 3.22 Å, Cd–Cd from 4.64 to 3.22 Å and Cd–Cd from 4.64 to 3.22 Å."}}], "search": {"charges_tried": [-3, -2, -1, 0, 1, 2, 3, 4, 5], "r2SCAN_relaxations_in_the_small_cell": 345, "r2SCAN_relaxations_in_the_main_cell": 43, "HSE06_relaxations": 16}, "host_crystal": {"lattice": "relaxed in r²SCAN", "primitive_cell_Å": ["3.2787 -3.2787 0.0000", "-3.2787 0.0000 -3.2787", "3.2787 3.2787 0.0000"], "atoms_Å": ["Cd 0.0000 0.0000 0.0000", "Te 1.6394 -1.6394 -1.6393"], "static_permittivity_in_r2SCAN_xx_yy_zz": [10.7, 10.7, 10.7], "supercells": {"small": {"atoms": 64, "nearest_image_Å": 13.1}, "main": {"atoms": 216, "nearest_image_Å": 19.7, "matrix": [[-3, -6, -3], [-3, 0, 3], [-3, 0, -3]], "k_point": [0.23, -0.23, -0.25]}, "large": {"atoms": 304, "nearest_image_Å": 24.1}}}, "run_times": ["search of many r²SCAN relaxations, four at a time, in the small cell, 14 runs (63 to 64 atoms): 1,685 to 6,130 s each on 16 vCPUs (AMD EPYC).", "r²SCAN relaxation, in the main cell, 45 runs: 7 to 47 s each on one H100.", "HSE06 band edges, in the primitive cell (2 atoms): 16 s on 32 vCPUs (AMD EPYC).", "r²SCAN band edges, in the primitive cell, 2 runs (2 atoms): 8 to 29 s each on 32 vCPUs (AMD EPYC).", "HSE06 relaxation, in the main cell, 17 runs: 29 to 131 s each on one H100.", "r²SCAN relaxation, in the large cell, 4 runs: 12 to 22 s each on one H100."]}